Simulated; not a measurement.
{"formula": "Sr8InSn2", "space_group": "C2/m", "property": "electric field gradients and quadrupole couplings", "method": {"name": "r²SCAN", "program": "dft", "known_error": "These runs use the DFT code's usual PAW data, as the ground state did."}, "notes": ["The gradients are for atoms at rest. Vzz is the tensor's principal value of largest size. A coupling is the size of eQVzz/h, for the isotope's tabulated quadrupole moment Q (Stone, IAEA, INDC(NDS)-0833, 2021). A site's number counts its element's sites in the structure's order.", "Spin–orbit coupling is left out, which can move the gradients at and beside In and Sn. In our tests it moved some heavy elements' by next to nothing, and Bi's in Bi₂Se₃ by over half.", "The gradients are those of the magnetic state, whose order, uneven filling of the orbitals or slight distortion can give a site a gradient or an asymmetry that the structure's symmetry forbids. Where it makes a site's atoms differ, the largest is given. An NQR line leaves out the hyperfine field of that order, which would split it."], "caution": "Some of these results are doubtful; see the notes after them.", "values": {"sites": {"Sr1": {"Vzz_1e21_V_per_m2": -2.91, "asymmetry": 0.05, "isotope": "87Sr", "quadrupole_coupling_size_MHz": 21.5, "highest_NQR_line_MHz": 3.58}, "Sr2": {"Vzz_1e21_V_per_m2": -2.57, "asymmetry": 0.18, "isotope": "87Sr", "quadrupole_coupling_size_MHz": 18.9, "highest_NQR_line_MHz": 3.15}, "Sr3": {"Vzz_1e21_V_per_m2": 2.27, "asymmetry": 0.23, "isotope": "87Sr", "quadrupole_coupling_size_MHz": 16.8, "highest_NQR_line_MHz": 2.78}, "Sr4": {"Vzz_1e21_V_per_m2": 3.56, "asymmetry": 0.07, "isotope": "87Sr", "quadrupole_coupling_size_MHz": 26.3, "highest_NQR_line_MHz": 4.38}, "In": {"Vzz_1e21_V_per_m2": 8.25, "asymmetry": 0.49, "Vzz_axis": "at 77° to its shortest bond (to Sr)", "isotope": "115In", "quadrupole_coupling_size_MHz": 154, "highest_NQR_line_MHz": 25.2}, "Sn": {"Vzz_1e21_V_per_m2": -2.97, "asymmetry": 0.54}}}, "structure": {"cell": {"a": 21.107, "b": 5.64, "c": 7.897, "beta": 104.12}, "sites": [["Sr", "4i", 0.0926, 0, 0.4447], ["Sr", "4i", 0.1626, 0, 0.9616], ["Sr", "4i", 0.2905, 0, 0.6882], ["Sr", "4i", 0.4646, 0, 0.2075], ["In", "2a", 0, 0, 0], ["Sn", "4i", 0.3078, 0, 0.2771]], "relaxed_in": "r²SCAN", "starting_structure": "a calculated one from the Alexandria database"}, "ground_state": {"method": "r²SCAN", "program": "dft", "energy_above_hull_meV_per_atom": 60, "magnetic_order": "ferromagnetic", "kind_of_order_is_decided_in_this_method": false}, "notes_on_the_results": {"notes": ["At Sr1, Sr2, Sr3, Sr4 and Sn, a coarser mesh of k-points may change the gradient by up to a quarter, or by 0.04 × 10²¹ V/m² where it is small.", "The remaining notes are on the crystal's structure and ground state.", "The magnetic order is undecided, since the lowest states are too close to rank with confidence. DFT often gives a metal weak moments that the real one lacks, so this one's may not be real."]}, "run_times": {"this_property": ["r²SCAN single point with electric field gradients (11 atoms, 450 k-points, spin-polarised): 2.6 min on 16 vCPUs (Intel Xeon).", "r²SCAN single point with electric field gradients on a coarser k-mesh as a check (11 atoms, 200 k-points, spin-polarised): 55 s on 16 vCPUs (Intel Xeon).", "Together these used 56 vCPU-minutes."]}}